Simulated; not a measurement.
{"formula": "CaY2Si3O10", "space_group": "P-1", "property": "electric field gradients and quadrupole couplings", "method": {"name": "r²SCAN", "program": "dft", "known_error": "In our tests on 74 crystals, 83 quadrupole couplings of various elements lay typically 10% from the measured ones, and within 25% four times in five, though small ones can be far off."}, "notes": ["The gradients are for atoms at rest. Vzz is the tensor's principal value of largest size. A coupling is the size of eQVzz/h, for the isotope's tabulated quadrupole moment Q (Stone, IAEA, INDC(NDS)-0833, 2021). A site's number counts its element's sites in the structure's order.", "The remaining notes are on the crystal's structure and ground state.", "The gap in r²SCAN is typically 20 to 30% too narrow, by our tests."], "caution": "Some of these results are doubtful; see the notes after them.", "values": {"sites": {"Ca": {"Vzz_1e21_V_per_m2": -3.91, "asymmetry": 0.33, "isotope": "43Ca", "quadrupole_coupling_size_MHz": 3.86, "highest_NQR_line_MHz": 0.818}, "Y1": {"Vzz_1e21_V_per_m2": 7.78, "asymmetry": 0.81}, "Y2": {"Vzz_1e21_V_per_m2": -7.12, "asymmetry": 0.56}, "Si1": {"Vzz_1e21_V_per_m2": -3.94, "asymmetry": 0.7}, "Si2": {"Vzz_1e21_V_per_m2": -1.3, "asymmetry": 0.52}, "Si3": {"Vzz_1e21_V_per_m2": 2.51, "asymmetry": 0.29}, "O1": {"Vzz_1e21_V_per_m2": 4.08, "asymmetry": 0.17, "Vzz_axis": "towards a neighbouring Si", "isotope": "17O", "quadrupole_coupling_size_MHz": 2.52, "highest_NQR_line_MHz": 0.753}, "O2": {"Vzz_1e21_V_per_m2": 4.93, "asymmetry": 0.27, "Vzz_axis": "towards a neighbouring Si", "isotope": "17O", "quadrupole_coupling_size_MHz": 3.05, "highest_NQR_line_MHz": 0.902}, "O3": {"Vzz_1e21_V_per_m2": 7.93, "asymmetry": 0.61, "Vzz_axis": "at 20° to its shortest bond (to Si)", "isotope": "17O", "quadrupole_coupling_size_MHz": 4.91, "highest_NQR_line_MHz": 1.39}, "O4": {"Vzz_1e21_V_per_m2": 3.7, "asymmetry": 0.33, "Vzz_axis": "towards a neighbouring Si", "isotope": "17O", "quadrupole_coupling_size_MHz": 2.29, "highest_NQR_line_MHz": 0.673}, "O5": {"Vzz_1e21_V_per_m2": 7.73, "asymmetry": 0.31, "Vzz_axis": "at 24° to its shortest bond (to Si)", "isotope": "17O", "quadrupole_coupling_size_MHz": 4.78, "highest_NQR_line_MHz": 1.41}, "O6": {"Vzz_1e21_V_per_m2": 5.01, "asymmetry": 0.44, "Vzz_axis": "towards a neighbouring Si", "isotope": "17O", "quadrupole_coupling_size_MHz": 3.1, "highest_NQR_line_MHz": 0.898}, "O7": {"Vzz_1e21_V_per_m2": 3.37, "asymmetry": 0.43, "Vzz_axis": "towards a neighbouring Si", "isotope": "17O", "quadrupole_coupling_size_MHz": 2.09, "highest_NQR_line_MHz": 0.605}, "O8": {"Vzz_1e21_V_per_m2": 4.75, "asymmetry": 0.2, "Vzz_axis": "towards a neighbouring Si", "isotope": "17O", "quadrupole_coupling_size_MHz": 2.94, "highest_NQR_line_MHz": 0.875}, "O9": {"Vzz_1e21_V_per_m2": 4.62, "asymmetry": 0.17, "Vzz_axis": "towards a neighbouring Si", "isotope": "17O", "quadrupole_coupling_size_MHz": 2.86, "highest_NQR_line_MHz": 0.853}, "O10": {"Vzz_1e21_V_per_m2": 4.57, "asymmetry": 0.44, "Vzz_axis": "towards a neighbouring Si", "isotope": "17O", "quadrupole_coupling_size_MHz": 2.83, "highest_NQR_line_MHz": 0.819}}}, "structure": {"cell": {"a": 6.67, "b": 6.817, "c": 9.191, "alpha": 72.89, "beta": 85.99, "gamma": 87.61}, "sites": [["Ca", "2i", 0.1071, 0.4271, 0.3136], ["Y", "2i", 0.3378, 0.2427, 0.6841], ["Y", "2i", 0.3631, 0.7501, 0.9926], ["Si", "2i", 0.169, 0.2322, 0.043], ["Si", "2i", 0.1669, 0.8659, 0.3337], ["Si", "2i", 0.3772, 0.7542, 0.6284], ["O", "2i", 0.0243, 0.2796, 0.6063], ["O", "2i", 0.0332, 0.706, 0.0435], ["O", "2i", 0.1061, 0.093, 0.2222], ["O", "2i", 0.2453, 0.5535, 0.7108], ["O", "2i", 0.2612, 0.9024, 0.4814], ["O", "2i", 0.3165, 0.4028, 0.0713], ["O", "2i", 0.3236, 0.108, 0.9539], ["O", "2i", 0.3307, 0.7457, 0.2485], ["O", "2i", 0.3873, 0.897, 0.7411], ["O", "2i", 0.4091, 0.3172, 0.4361]], "relaxed_in": "r²SCAN", "starting_structure": "a guess, made by putting other elements into another crystal's structure, and relaxing or resizing it with learned potentials"}, "ground_state": {"method": "r²SCAN", "program": "dft", "energy_above_hull_meV_per_atom": 2, "magnetic_order": "none"}, "notes_on_the_results": {"notes": ["By Löwdin's projections, O3's p orbital along the axis of Vzz holds 1.59 electrons, and the two across it 1.80 each on average; O5's p orbital along the axis of Vzz holds 1.60 electrons, and the two across it 1.80 each on average; O6's p orbital along the axis of Vzz holds 1.63 electrons, and the two across it 1.75 each on average. These counts move charge from anions to cations, so they compare only between sites with like neighbours, and to about 0.03 electron. In our tests such counts followed large changes of a gradient, but not always those of about 10%.", "Where the asymmetry is near 1, Vzz's sign and axis say little."]}, "run_times": {"this_property": ["r²SCAN single point with electric field gradients (32 atoms, 120 k-points): 10 s on 16 vCPUs (AMD EPYC).", "r²SCAN single point (32 atoms, 120 k-points): 34 s on 16 vCPUs (AMD EPYC).", "Together these used 12 vCPU-minutes."]}}